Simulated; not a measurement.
{"formula": "Sr2IrInN", "space_group": "P4/mmm", "property": "Bader charges", "method": {"name": "r²SCAN, with Bader's analysis of the density", "program": "our DFT code", "known_error": "In our tests on over 100 crystals, our DFT code's and VASP's mean charges of an element differed by 0.01 e in the median, and by about 0.3 e at most, in perchlorates, where our DFT code's match a calculation with all the electrons."}, "notes": ["A Bader charge is not an oxidation state: in a salt it's usually smaller, and in an alloy it also counts how the atoms share the space.", "Our own script averages the atoms' charges, and gives any maximum of the density on a bond between two like atoms of a non-metal or metalloid to those atoms.", "Electrons between the atoms, as in an electride, count as an atom's unless the density has a maximum there.", "The values leave out spin–orbit coupling."], "values": {"mean_charges_e": {"Sr": 1.34, "Ir": -0.42, "In": -0.96, "N": -1.29}, "mean_basin_volumes_Å3": {"Sr": 19.1, "Ir": 29.0, "In": 37.2, "N": 12.9}}, "structure": {"cell": {"a": 5.58, "c": 3.771}, "sites": [["Sr", "2e", 0, 0.5, 0.5], ["Ir", "1a", 0, 0, 0], ["In", "1c", 0.5, 0.5, 0], ["N", "1b", 0, 0, 0.5]], "relaxed_in": "r²SCAN", "starting_structure": "a calculated one from the Alexandria database"}, "ground_state": {"method": "r²SCAN", "program": "our DFT code", "energy_above_hull_meV_per_atom": 84, "magnetic_order": "none"}, "run_times": {"this_property": ["Our DFT code, r²SCAN single point with Bader charges (5 atoms, 784 k-points): 14 s on 4 vCPUs (AMD EPYC)."]}}